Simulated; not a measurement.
{"formula": "C15H17N3", "space_group": "P-1", "property": "band gap", "method": {"name": "HSE06, without phonons or spin–orbit coupling, but for the values that name the coupling", "program": "dft", "known_error": ""}, "notes": ["HSE06's band edges were sought on its k-mesh, at points where the ground state's bands lie at or near their edges, and where its own levels pointed to a narrower gap. So a place that symmetry doesn't fix is usually taken from those bands, and is only rough.", "Coordinates of k are in the reciprocal axes of the conventional cell."], "values": {"band_gap_eV": 3.55, "gap_type": "indirect", "valence_top_at": "near k = (−0.34, 0.22, 0.26)", "conduction_bottom_at": "near k = (0.3, 0.62, 0.24)", "least_direct_gap_eV": 3.6, "least_direct_gap_at": "near k = (0.42, −0.08, 0.14)", "band_gap_with_spin_orbit_eV": 3.55}, "structure": {"cell": {"a": 8.848, "b": 8.836, "c": 9.183, "alpha": 81.34, "beta": 74.65, "gamma": 61.95}, "sites": [["C", "2i", 0.0347, 0.2738, 0.4186], ["C", "2i", 0.0412, 0.2617, 0.0413], ["C", "2i", 0.1297, 0.8382, 0.661], ["C", "2i", 0.156, 0.314, 0.7695], ["C", "2i", 0.1761, 0.2075, 0.8993], ["C", "2i", 0.2009, 0.75, 0.135], ["C", "2i", 0.2217, 0.6059, 0.071], ["C", "2i", 0.2917, 0.2731, 0.6415], ["C", "2i", 0.3008, 0.7308, 0.2366], ["C", "2i", 0.334, 0.0579, 0.8978], ["C", "2i", 0.3414, 0.4426, 0.1112], ["C", "2i", 0.4208, 0.5682, 0.2766], ["C", "2i", 0.4396, 0.4247, 0.2137], ["C", "2i", 0.4486, 0.125, 0.6414], ["C", "2i", 0.4697, 0.0175, 0.7697], ["H", "2i", 0.0378, 0.9702, 0.6345], ["H", "2i", 0.0674, 0.6805, 0.4785], ["H", "2i", 0.0364, 0.4322, 0.7706], ["H", "2i", 0.0967, 0.3589, 0.3856], ["H", "2i", 0.1097, 0.8771, 0.1025], ["H", "2i", 0.1356, 0.1451, 0.4423], ["H", "2i", 0.1835, 0.841, 0.7541], ["H", "2i", 0.1974, 0.5604, 0.8646], ["H", "2i", 0.2369, 0.7873, 0.5621], ["H", "2i", 0.2758, 0.3591, 0.5429], ["H", "2i", 0.2862, 0.8446, 0.2817], ["H", "2i", 0.3502, 0.9764, 0.9989], ["H", "2i", 0.3553, 0.3315, 0.0618], ["H", "2i", 0.4058, 0.095, 0.2286], ["H", "2i", 0.445, 0.9064, 0.4583], ["H", "2i", 0.4681, 0.7029, 0.7559], ["H", "2i", 0.5001, 0.5538, 0.3548], ["N", "2i", 0.0438, 0.7264, 0.7018], ["N", "2i", 0.095, 0.2114, 0.1668], ["N", "2i", 0.1284, 0.6229, 0.9629]], "relaxed_in": "r²SCAN+rVV10", "starting_structure": "a measured one from the Crystallography Open Database"}, "ground_state": {"method": "r²SCAN+rVV10", "program": "dft", "energy_above_hull_meV_per_atom": 191, "band_gap_eV": 2.65, "magnetic_order": "none"}, "notes_on_the_results": {"notes": ["Spin–orbit coupling doesn't change the gap in r²SCAN on this structure, and so is taken not to change HSE06's.", "The remaining notes are on the crystal's structure and ground state.", "Its volume ends 6% smaller than in the measured structure from which it began. The calculation leaves out thermal and zero-point expansion."]}, "run_times": {"this_property": ["HSE06 single point with band energies (70 atoms, 18 k-points, bands at 10 k-points): 43 s on 32 vCPUs (Intel Xeon).", "r²SCAN single point, 2 runs (70 atoms): 17 s (3×3×3 k-mesh) and 32 s (80 k-points) on 16 vCPUs (Intel Xeon).", "r²SCAN single point with band energies, 3 runs (70 atoms, 3×3×3 k-mesh): from 19 s (bands at 108 k-points) to 35 s (bands at 45 k-points) on 16 vCPUs, summing to 77 s.", "r²SCAN+SOC single point with band energies (70 atoms, 3×3×3 k-mesh, with a search for the band edges over many further k-points): 19 s on 16 vCPUs (AMD EPYC).", "Together these used 62 vCPU-minutes.", "Of these, the runs added for a study of the band edges with spin–orbit coupling (methods run: r²SCAN, r²SCAN+SOC) used 39 vCPU-minutes.", "A calculation may also rest on runs that weren't added for it."]}}